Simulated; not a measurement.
{"formula": "Pr(HF)(BF4)2F", "space_group": "P2_1/m", "property": "elastic stiffness", "method": {"name": "r²SCAN, from the stresses under strains of about 1% with the atoms relaxed, at 0 K", "program": "our DFT code", "known_error": "In our tests of r²SCAN on semiconductors and insulators without moments, the bulk modulus was typically 6% from the measured one (167 crystals), and the shear modulus 4%, mostly too high (57)."}, "notes": ["The constants are the independent ones, in Voigt's notation, with x along a and y in the plane of a and b.", "The first three moduli are a polycrystal's, as Hill's means of Reuss's and Voigt's bounds, and they give the sound speeds and the Debye temperature. The hydrostatic bulk modulus is a single crystal's, in the limit of zero pressure. The minimum conductivity is Cahill's estimate of what vibrations alone would carry in the same solid fully disordered, at high temperature, and isn't the crystal's.", "An elastically stable crystal can still have unstable vibrations.", "With 4f held in the core, any softening from those electrons' order or their response to a strain is left out. In our tests on 19 such crystals of trivalent lanthanides, eight of them elements, the bulk modulus was typically 4% from the measured one.", "The remaining notes are on the crystal's structure and ground state.", "Pr is calculated as trivalent, with its 4f electrons held in the core, so their moment and levels are left out. Its PAW file is pslibrary's, regenerated with an added f projector that was set by agreement with VASP.", "Pr's filled 4f level can really lie above the anions' bands, and narrow the gap greatly.", "The gap in r²SCAN is usually too narrow, unless a real 4f level lies inside it."], "structure": {"cell": {"a": 7.192, "b": 5.928, "c": 8.756, "beta": 112.88}, "sites": [["Pr", "2e", 0.2357, 0.25, 0.1582], ["B", "2e", 0.4219, 0.25, 0.8107], ["B", "2e", 0.739, 0.25, 0.5493], ["H", "2e", 0.9453, 0.25, 0.3636], ["F", "2a", 0, 0, 0], ["F", "2e", 0.2809, 0.25, 0.8868], ["F", "2e", 0.33, 0.25, 0.6428], ["F", "2e", 0.5757, 0.25, 0.3959], ["F", "2e", 0.9192, 0.25, 0.525], ["F", "2e", 0.9522, 0.25, 0.2561], ["F", "4f", 0.2695, 0.5575, 0.3605], ["F", "4f", 0.4527, 0.5573, 0.1322]], "relaxed_in": "r²SCAN", "starting_structure": "a calculated one from the Materials Project"}, "values": {"bulk_modulus_GPa": 42.2, "shear_modulus_GPa": 19.9, "young_modulus_GPa": 51.5, "poisson_ratio": 0.3, "elastically_stable": true, "elastic_constants_GPa": {"C11": 54.9, "C12": 27.2, "C13": 30.0, "C22": 76.1, "C23": 41.4, "C33": 58.5, "C44": 28.3, "C55": 34.5, "C66": 18.4, "C15": -2.4, "C25": 6.3, "C35": -1.5, "C46": 9.9}, "density_g_per_cm3": 3.41, "hydrostatic_bulk_modulus_GPa": 41.4, "bulk_modulus_bounds_GPa": [41.4, 43.0], "shear_modulus_bounds_GPa": [17.4, 22.3], "universal_anisotropy_index": 1.4, "bulk_over_shear_modulus": 2.12, "young_moduli_along_x_y_z_GPa": [38.6, 44.2, 30.5], "linear_compressibilities_along_x_y_z_per_TPa": [11.6, 4.72, 7.8], "longitudinal_sound_speed_km_per_s": 4.48, "transverse_sound_speed_km_per_s": 2.41, "mean_sound_speed_km_per_s": 2.69, "debye_temperature_K": 348, "minimum_lattice_thermal_conductivity_W_per_m_K": 0.97}, "ground_state": {"method": "r²SCAN", "program": "our DFT code", "energy_above_hull_meV_per_atom": 0, "magnetic_order_without_4f_moments": "none"}, "run_times": {"this_property": ["Our DFT code, r²SCAN relaxation in a fixed cell for the elastic constants, 9 runs (28 atoms, 60 k-points): from 13 s (3 steps) to 35 s (6 steps) on 16 vCPUs (AMD EPYC), summing to 3.6 min."]}}